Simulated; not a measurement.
{"formula": "WSi2", "space_group": "I4/mmm", "property": "dilute substitutional solute", "of": {"solute": "P"}, "method": {"name": "r²SCAN supercell, relaxed in a fixed cell and corrected for its strain", "program": "dft", "known_error": "In pure non-magnetic metals, plain r²SCAN missed 22 measured heats of solution by 0.13 eV on average and up to 0.5, 32 changes of volume by 0.6 Å³ and up to 3.8, with transition metals' the worst, and 18 bindings with a vacancy by 0.07 eV and up to 0.2, and all three heats at saturation were 0.3 to 0.7 eV too high; no compound was checked."}, "notes": ["One atom of P took the place of one of Si or W in a supercell of 60 atoms that repeats every 10.2 Å, and the atoms were relaxed in the fixed cell. Each of two unlike sites was calculated.", "No site between the atoms was calculated. Each relaxation kept its starting symmetry, so a lower form with less would have been missed. Zero-point motion and the entropy of vibrations are left out.", "The values leave out spin–orbit coupling."], "caution": "Some of these results are doubtful; see the notes after them.", "structure": {"cell": {"a": 3.212, "c": 7.803}, "sites": [["W", "2a", 0, 0, 0], ["Si", "4e", 0, 0, 0.3349]], "relaxed_in": "r²SCAN", "starting_structure": "a measured one from the Crystallography Open Database"}, "values": {"replaces": "Si", "heat_of_solution_from_its_element_eV": 0.06, "chemical_potential_of_the_replaced_atom_for_that_heat_from_its_element_eV": -0.46, "heat_of_solution_at_saturation_eV": 0.68, "change_of_volume_Å3_per_solute_atom": -0.5, "strongest_binding_with_a_neighbouring_vacancy_that_is_not_rare_at_that_chemical_potential_eV": null}, "ground_state": {"method": "r²SCAN", "program": "dft", "energy_above_hull_meV_per_atom": 0, "magnetic_order": "none"}, "notes_on_the_results": {"notes": ["With a vacancy of Si at 2.58 Å, a check fails. The electrons or holes that it frees crowd the bands of so small a supercell, which can make its energy far too high. So any figure below for the binding energy is only as calculated, and doesn't count as a value.", "Its heat of solution on Si is 0.06 eV, counted from black P (space group Cmce; measured enthalpies usually start from red P or else from white P, which lies higher). That is for the growth of the host that favours the solute most, with a chemical potential, counted from the element at 0 K, of −0.46 eV for Si, in equilibrium with solid W₃Si₄ from Alexandria. It would be 5.42 eV on W, in the growth that favours each. So those differences aren't site preferences. In a growth in which the host is poorest in Si, the P prefers the site of Si to that of W by 6.27 eV. In a growth in which the host is poorest in W, the P prefers the site of Si to that of W by 4.90 eV. At saturation the heat on Si is 0.68 eV, with chemical potentials, counted from the elements at 0 K, of −0.41 eV for P and −0.25 eV for Si, in equilibrium with solid WP₂ from our own calculations. That heat depends on how stable solid WP₂ really is, for which only a predicted structure was used. The higher that is, the less dissolves.", "Relaxing moves the nearest atoms: 5 Si by 0.03 Å outwards on average; 5 W by 0.03 Å inwards on average. By the cell's stress and the host's bulk modulus, each atom of P would shrink the crystal by 0.5 Å³, or 4% of a mean atom's volume. No moment was put on the solute.", "Its binding energy with a vacancy of Si at 2.58 Å is 0.81 eV, so they attract. There the P, which is on Si, moves 0.22 Å towards the empty site. With other neighbours it is 0.62 eV for Si at 2.63 Å, 0.54 eV for W at 2.61 Å and 0.17 eV for W at 2.61 Å. Each is counted from the solute and the vacancy in cells of their own, with every cell corrected for its strain. A lone vacancy takes 1.91 eV on Si and 3.13 eV on W, in the growth for which the heat of solution is given. A kind that takes over 0.3 eV more than the cheapest is rare, and its binding doesn't count.", "The remaining notes are on the crystal's structure and ground state.", "Learned potentials relaxed some other structures of this formula and put them higher, and DFT didn't calculate them, so one may still be lower."]}, "run_times": {"this_property": ["Choice of a supercell: 3 s on 16 vCPUs (AMD EPYC).", "r²SCAN single point (3 atoms, 4,000 k-points): 46 s on 4 vCPUs (Intel Xeon 6975P-C).", "r²SCAN single point, 18 runs: from 13 s (3 atoms, 4,000 k-points) to 4.4 min (59 atoms, 200 k-points) on 16 vCPUs (AMD EPYC), summing to 22 min.", "r²SCAN relaxation in a fixed cell, 16 runs (3×3×3 k-mesh): from 19 s (60 atoms, 5 steps) to 86 s (59 atoms, 6 steps) on 16 vCPUs (AMD EPYC), summing to 10 min.", "Together these used 8.7 vCPU-hours.", "Its runs, timed or not, include those on the perfect crystal, but not any shared ones behind its elements' energies and its competing phases."]}}